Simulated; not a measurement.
{"formula": "YOF", "space_group": "Pnma", "property": "point defect", "of": {"defect": "Zr on Y's site"}, "method": {"name": "HSE06 supercell at one k-point, with the atoms held where r²SCAN left them after a search in PBEsol, and corrected for its size", "program": "VASP 6.6.1, with our DFT code for the band gap and the permittivities, and pydefect 0.10.1 for the correction"}, "notes": ["Charges from +1 to −3 were calculated, in a supercell of 96 atoms whose images lie 11.0 Å apart. There, at one mean-value k-point, away from Γ, VASP relaxed 23 defect structures with PBEsol, and then, with r²SCAN, the best at each charge that the defect held. A relaxation stops, often at its first step in the second functional, once it is predicted to gain under 4 meV more in the first or 8 meV in the second, and that gain is counted. One that runs out of steps may have up to 50 meV left. The size correction (after Kumagai and Oba) uses a static permittivity of 8.4 to 13.8 by axis.", "VASP then ran HSE06 on five of the defect's structures and on the perfect cell, with the atoms held. Those are the states that were stable in r²SCAN or might become so, with any other spin that lay lowest in PBEsol but that neither of the two could hold, and the hybrid hasn't tested any other charge. The valence-band top is the perfect cell's highest level, moved by r²SCAN's step from its k-point to the true top, and the gap of 6.7 eV is HSE06's by our DFT code.", "Where Zr has a partly filled d or f shell, its levels are less sure, since its structures and spins come from semilocal functionals, and a hybrid too can misplace such a shell.", "Each charge's spin was chosen at a k-point that splits degenerate levels, and in PBEsol unless another came close there, so a higher one may be the true one. Only the nearest neighbours are listed, so longer bonds may be left out.", "The remaining notes are on the crystal's structure and ground state.", "The gap in r²SCAN is typically 20 to 30% too narrow, by our tests."], "caution": "Some of these results are doubtful; see the notes after them.", "values": {"host_band_gap_eV": 6.66, "stable_charges": null, "transition_levels": [{"charges": "+1/0", "above_valence_band_eV": 5.34, "below_conduction_band_eV": 1.31}, {"charges": "0/-2", "above_valence_band_eV": null, "below_conduction_band_eV": null}]}, "structure": {"cell": {"a": 10.961, "b": 3.697, "c": 4.064}, "sites": [["Y", "4c", 0.1014, 0.25, 0.2467], ["O", "4c", 0.0165, 0.25, 0.7449], ["F", "4c", 0.2736, 0.25, 0.5884]], "relaxed_in": "r²SCAN", "starting_structure": "a calculated one from the Alexandria database"}, "ground_state": {"method": "r²SCAN", "program": "our DFT code", "energy_above_hull_meV_per_atom": 19, "magnetic_order": "none"}, "notes_on_the_results": {"notes": ["The study in r²SCAN has these doubts. At a charge of −2, but for the move of the conduction-band bottom to HSE06's, electrons are bound hardly more deeply than in the perfect crystal, if at all, and may lie on the host. So that charge isn't counted. Whether a charge more negative than 0 is stable isn't known, since that turns on an energy that this method can't give. The hybrid ran only on its structures, so a level beside a charge of −2 isn't settled here either.", "As the Fermi level rises through the gap, the defect's charge seems to go from +1 to 0, then −2. (+1/0) lies 5.34 eV above the valence-band top and 1.31 eV below the conduction-band bottom. (0/−2) isn't settled, and came out 6.04 eV above the valence-band top and 0.61 eV below the conduction-band bottom. It takes more than one electron at once, but there the charge −1 lies 0.05 eV higher, so near that a negative U isn't shown.", "Counting from the valence-band top, the study from r²SCAN's energies, in the same gap, has (+1/0) at 5.32 eV; (0/−2) at 5.89 eV; (−2/−3) at 6.49 eV. Not all of that study's levels are settled.", "At a charge of +1, it has 4 O at 2.09 Å and 3 F at 2.25 to 2.31 Å, where Y had 4 O at 2.23 to 2.26 Å and 3 F at 2.34 to 2.39 Å. At a charge of 0, with one unpaired electron and 85% of the atoms' spin on one Zr, it has 4 O at 2.11 to 2.18 Å and 3 F at 2.38 to 2.48 Å, where Y had 4 O at 2.23 to 2.26 Å and 3 F at 2.34 to 2.39 Å. At a charge of −2, with one unpaired electron and 60% of the atoms' spin on one Zr, it has 4 O at 2.16 to 2.25 Å and 2 F at 2.41 Å, where Y had 4 O at 2.23 to 2.26 Å and 3 F at 2.34 to 2.39 Å (of which 1 F is now 3.91 Å away), and one F atom has moved 1.9 Å away from the defect's site.", "In r²SCAN another spin lay about as low at a charge of −3. The hybrid may not have been run with that spin, so such a charge may be more stable than it seems here.", "HSE06 often makes so wide a gap too narrow, by a few tenths of an eV or, in the widest, by over 2 eV, so levels may lie further from one edge or both than is given, and one just inside the true gap may be missed.", "The remaining notes are on the crystal's structure and ground state.", "The crystal lies 19 meV per atom above another structure of this formula, a measured one (COD 2106385) in space group R-3m."], "on_the_method": {"known_error": "Twenty donors' levels were 0.13 eV from measured ones on average, but the eight deeper than 0.1 eV were 0.3 off and the worst 1.2."}}, "run_times": {"this_property": ["Our DFT code, r²SCAN single point (12 atoms, 60 k-points): 7 s on 4 vCPUs (AMD EPYC).", "Our DFT code, HSE06 single point (12 atoms, 36 k-points): 25 s on 16 vCPUs (AMD EPYC).", "Our DFT code, r²SCAN single point with band energies (12 atoms, 120 k-points, bands at 4 k-points): 13 s on 4 vCPUs (AMD EPYC).", "Our DFT code, r²SCAN DFPT Γ-point phonons, permittivity and Born charges with their ground state (12 atoms, 60 k-points, further k-points of its own for the field's response): 19 s on 16 vCPUs (AMD EPYC).", "pydefect, finite-size charge corrections, 30 runs: 2 to 3 s each on 4 vCPUs, summing to 72 s.", "Its runs, timed or not, include those on the perfect crystal, and the semilocal search for the defect's structures."]}}